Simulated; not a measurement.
{"formula": "UN", "space_group": "R-3m", "property": "a structure, formation energy and energy above competing phases from up to four learned potentials", "method": {"name": "a look by learned potentials, starting from the crystal as relaxed in r²SCAN", "program": "UPET 0.3.1; MACE 0.3.16; ASE 3.30", "run_in": "the learned potential PET-OMATPES", "as_run": ["Learned potentials relaxed the crystal again, with its symmetry kept, so the structure and all values here come from their relaxations and not from DFT's. They give no moments and no gap. This is PET-OMATPES's structure."], "in_general": "Up to four learned potentials, and not DFT, relax the crystal, its elements and its likeliest competing phases: PET-MAD 1.6 and PET-OMATPES, which learned r²SCAN, and PET-OMat and MACE-MPA-0, which learned PBE. The first that suits it gives the values. None has dispersion or tells magnetic orders apart. For nine in ten dense, nonmagnetic crystals, volume was within 1% of r²SCAN's, and energy above competing phases within 25 meV per atom. ASE relaxes each structure, and our own scripts compare their energies. A gas is taken as a solid, with a fixed correction to r²SCAN's gas in the potentials that learned that functional."}, "notes": ["potential | learned from | space group | volume (Å³ per atom) | formation energy (eV per atom) | height above the lowest mixture (meV per atom)", "PET-MAD is left out, since it didn't learn U soundly.", "Fixed settings of the potentials' relaxations of a crystal and its competing phases, unless a run says otherwise: BFGS moves the atoms and the cell together, in steps of up to 0.15 Å, until the forces are under 0.003 eV/Å or ten energies in a row lie within 0.04 meV per atom. It stops after 300 steps, or fewer in a cell of over 20 atoms, and has then settled only if its energy moved by under 2 meV per atom in the last fifth of those steps."], "values": {"volume_in_a_learned_potential_at_its_own_relaxed_structure_in_Å³_per_atom": 14.46, "formation_energy_in_a_learned_potential_at_its_own_relaxed_structures_in_eV_per_atom": -1.542, "energy_above_competing_phases_in_a_learned_potential_at_its_own_relaxed_structures_in_meV_per_atom": -123}, "structure": {"cell": {"a": 3.412, "c": 8.805}, "sites": [["U", "3a", 0, 0, 0], ["N", "3b", 0, 0, 0.5]], "relaxed_in": "r²SCAN", "starting_structure": "a measured one from the Crystallography Open Database"}, "notes_on_the_results": {"notes": ["Learned potentials relaxed the crystal again, with its symmetry kept, so the structure and all values here come from their relaxations and not from DFT's. They give no moments and no gap. This is PET-OMATPES's structure.", "Relaxed UN: space group Fm-3m, 2 atoms in the primitive cell, 14.46 Å³ per atom, 14.47 g/cm³", "{\"group\": \"Fm-3m\", \"cell\": {\"a\": 4.872}, \"sites\": [[\"U\", \"4a\", 0, 0, 0], [\"N\", \"4b\", 0.5, 0.5, 0.5]]}", "The crystal began in space group R-3m with 2 atoms in the primitive cell, and ended within 0.03 Å of this higher symmetry.", "Neighbours: U has 6 N at 2.44 Å and 12 U at 3.45 Å [UN₆ octahedron]. N has 6 U at 2.44 Å.", "PET-OMATPES | r²SCAN | Fm-3m | 14.46 | −1.542 | −123", "PET-OMat | PBE | Fm-3m | 14.33 | −1.343 | −143", "MACE-MPA-0 | PBE | Fm-3m | 14.42 | −1.304 | −144", "Each potential's energies are on its own scale. It relaxed the elements too, and the listed phases that were likeliest to compete: 5 compounds of other formulas. In PET-OMATPES the energy above these competing phases is −123 meV per atom, which is the height above the mixture.", "In PET-OMATPES, the lowest mixture is 83% U₂N₃ (from the Materials Project, space group Ia-3) and 17% elemental U (space group Cmcm), by atoms. In PET-OMat and MACE-MPA-0, it is 62% U₂N₃ (from the Materials Project, space group Ia-3) and 38% U₂N (from our own calculations, space group P-3m1), by atoms.", "Relaxing the crystal took 2 steps in PET-OMATPES (from PET-OMat's result), 5 steps in PET-OMat and 5 steps in MACE-MPA-0."]}, "run_times": {"this_calculation": ["The learned potentials MACE-MPA-0, PET-OMat and PET-OMATPES, relaxation in each, 9 runs: from 14 s (4 atoms) to 48 s (41 atoms) on 4 vCPUs (AMD EPYC), summing to 4.3 min.", "The learned potentials MACE-MPA-0, PET-MAD, PET-OMat and PET-OMATPES, relaxation in each (8 atoms): 20 s on 4 vCPUs (Intel Xeon).", "Together these used 19 vCPU-minutes."]}}